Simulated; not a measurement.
{"formula": "BaAuPuTe3", "space_group": "Cmcm", "property": "magnetic ground state among collinear orders", "method": {"name": "r²SCAN+rVV10", "program": "dft", "known_error": "On compounds of Ce, Yb and the actinides in our tests, it told rightly whether a magnet has a net moment or is an antiferromagnet in 29 of 41, and gave moments to 30 of 43 that have no magnetic order."}, "notes": ["The moments are spins alone, and a site's is that within a sphere whose radius is about 0.4 of its atom's shortest bond.", "A label such as Te1 counts that element's sites, in the structure's order.", "A partly filled 5f shell has several states in r²SCAN, and a calculation can end in one that is up to 0.1 eV per atom above the lowest, with another gap and another ranking of the magnetic orders.", "The moments on plutonium are the spins alone, without the orbital moment, which opposes the spin and is usually as large or larger. The real moments on plutonium, and their order, may be quite different, or they may vanish. With five 5f electrons plutonium's real moment is about 1 μB at most, and with six it is zero, so a larger spin here doesn't mean a larger real moment.", "Without spin–orbit coupling, a narrow gap in r²SCAN+rVV10 of a compound of Sb, Te, Hg or Tl can be too wide as well as too narrow."], "caution": "Some of these results are doubtful; see the notes after them.", "structure": {"cell": {"a": 4.484, "b": 15.072, "c": 11.474}, "sites": [["Ba", "4c", 0, 0.2437, 0.25], ["Au", "4c", 0, 0.535, 0.25], ["Pu", "4a", 0, 0, 0], ["Te", "4c", 0, 0.9202, 0.25], ["Te", "8f", 0, 0.3584, 0.5545]], "relaxed_in": "r²SCAN+rVV10", "starting_structure": "a calculated one from the Alexandria database"}, "values": {"magnetic_order": "ferromagnetic", "kind_of_order_is_decided_in_this_method": false, "net_moment_μB_per_formula_unit": 5.0, "magnetisation_T": 0.3, "site_moments_μB": {"Pu": 4.97, "Te1": -0.05, "Te2": -0.05}, "with_spin_orbit": {"sizes_of_spin_moments_μB": {"Pu": 4.8}, "net_spin_moment_μB_per_formula_unit": 4.87}, "without_it_on_the_same_k_points": {"sizes_of_spin_moments_μB": {"Pu": 4.97}, "net_spin_moment_μB_per_formula_unit": 5.0}, "list_of_orders": [{"order": "parallel spins", "energy_meV_per_magnetic_atom": 0}, {"order": "spins opposed in none of the Pu–Pu pairs at 4.48 Å, none at 5.74 Å and all at 7.86 Å", "energy_meV_per_magnetic_atom": 0.0}, {"order": "spins opposed in none of the Pu–Pu pairs at 4.48 Å, half at 5.74 Å and none at 7.86 Å", "energy_meV_per_magnetic_atom": 2.2}, {"order": "spins opposed in none of the Pu–Pu pairs at 4.48 Å, half at 5.74 Å and all at 7.86 Å", "energy_meV_per_magnetic_atom": 2.4}, {"order": "spins opposed in all of the Pu–Pu pairs at 4.48 Å, none at 5.74 Å and half at 7.86 Å", "energy_meV_per_magnetic_atom": 8.8}]}, "ground_state": {"method": "r²SCAN+rVV10", "program": "dft", "energy_above_hull_meV_per_atom": 0}, "notes_on_the_results": {"notes": ["The values with spin–orbit coupling rest on a further run, with no atom moved and the spins started along c. All the others leave it out. A first run with the coupling lost most or all of the spin moments, or their order, so the values with it are from a repeat, which used direct minimisation and ended lower in energy. A small change in an actinide's spin doesn't show that the coupling matters little.", "By their coarse meshes of k-points, the list's energies can be several meV off.", "The magnetic order is undecided, since the lowest states are too close to rank with confidence. One of them has opposed spins and no net moment, and the values are for another.", "This is the lowest state found from nine collinear starts. The list's distances and energies, per Pu, are from rougher runs with fewer k-points, on the structure relaxed from parallel spins. With the full k-points, and relaxed only where that promised a gain, the best other state lies within 0.1 meV per Pu of it. The gap depends on the order: in r²SCAN+rVV10 and on the same k-points, another state, with opposed spins and no net moment, has a gap that is 0.12 eV wider. In the rougher runs, an opposed order at +2.4 meV per Pu has a gap in r²SCAN+rVV10 that is 0.22 eV wider than parallel spins'. The list leaves out further states, from +4.9 up."]}}